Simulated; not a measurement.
{"formula": "RuRh2Pt6", "space_group": "C2/m", "property": "relaxed structure and formation energy", "method": {"name": "r²SCAN", "program": "dft", "known_error": "On alloys and other crystals with few anions or none in our tests, it missed measured formation enthalpies by 0.05 eV per atom and volumes by 1.5% on average. Its competing phases and elements may have used any of our builds. Put on one zero, their energies agreed within 0.13 meV per atom in nine of ten, but about one magnetic run in fifty ended in another state."}, "notes": ["A learned potential took the relaxation's first steps, and DFT finished it. No distortion of lower symmetry was looked for, except any that an order of spins or orbitals brings, so the crystal may be unstable against one.", "The values with spin–orbit coupling rest on a further run, with no atom moved and the spins started along c. All the others leave it out.", "The hull is built from a list of measured and predicted phases of these elements, in the same method. Most of those were relaxed by a learned potential and then loosely by DFT, which in a few left the potential's cell as it was.", "In our tests the cohesive energies of 22 transition metals missed by 0.4 eV per atom on average, and a compound carries its elements' errors in proportion.", "The states at the Fermi level are averaged over about 0.1 eV.", "A label such as Pt1 counts that element's sites, in the structure's order.", "The formation energy is relative to hcp Ru, fcc Rh and fcc Pt.", "Our list of phases has no other structure of this formula, so none was compared.", "The magnetic orders were compared without spin–orbit coupling, which is strong on Ru, and can change which is lowest.", "r²SCAN can give a metal moments that are too large, or that the real one lacks, and can choose the wrong order."], "structure": {"cell": {"a": 14.322, "b": 2.757, "c": 8.268, "beta": 125.23}, "sites": [["Ru", "2a", 0, 0, 0], ["Rh", "4i", 0.3366, 0, 0.6725], ["Pt", "4i", 0.0017, 0, 0.3308], ["Pt", "4i", 0.3313, 0, 0.3361], ["Pt", "4i", 0.336, 0, 0.9982]], "relaxed_in": "r²SCAN", "before_relaxation": {"source": "a calculated one from the Alexandria database", "space_group": "C2/m", "cell": {"a": 14.384, "b": 2.789, "c": 8.301, "beta": 125.1}, "sites": [["Ru", "2a", 0, 0, 0], ["Rh", "4i", 0.3366, 0, 0.6725], ["Pt", "4i", 0.0012, 0, 0.3312], ["Pt", "4i", 0.3311, 0, 0.3356], ["Pt", "4i", 0.3363, 0, 0.9983]]}}, "values": {"formation_energy_eV_per_atom": 0.003, "energy_above_hull_meV_per_atom": 32, "cohesive_energy_eV_per_atom": 5.69, "band_gap_eV": 0.0, "states_at_fermi_level_per_eV_per_atom": 1.49, "unenhanced_sommerfeld_coefficient_mJ_per_K2_per_mol_of_atoms": 3.51, "density_g_per_cm3": 18.4, "volume_Å3_per_atom": 14.81, "magnetic_order": "antiferromagnetic", "kind_of_order_is_decided_in_this_method": true, "net_moment_μB_per_formula_unit": 0.0, "formation_energy_with_spin_orbit_eV_per_atom": 0.003, "band_gap_with_spin_orbit_eV": 0.0, "states_at_fermi_level_with_spin_orbit_per_eV_per_atom": 1.48, "dimensions_of_bonding": 3, "is_polar": false, "nearest_neighbours_Å": {"Rh–Pt": 2.7, "Ru–Pt": 2.72}, "neighbours": {"Ru": "6 Pt at 2.72 Å, 4 Rh at 2.72 Å and 2 Ru at 2.76 Å [cuboctahedron]", "Rh": "6 Pt (1 at 2.70, 2 at 2.71 and 3 at 2.74 Å), 2 Ru at 2.72 Å and 4 Rh (2 at 2.76 and 2 at 2.83 Å) [cuboctahedron]", "Pt1": "2 Rh at 2.71 Å, 1 Ru at 2.72 Å and 9 Pt at 2.75 to 2.83 Å [cuboctahedron]", "Pt2": "3 Rh at 2.74 Å and 9 Pt (6 at 2.76, 2 at 2.82 and 1 at 2.83 Å) [cuboctahedron]", "Pt3": "1 Rh at 2.70 Å, 2 Ru at 2.72 Å and 9 Pt at 2.75 to 2.84 Å [cuboctahedron]"}, "lowest_mixture_of_other_formulas": [{"formula": "RhPt3", "space_group": "I4/mmm", "share_of_atoms": 0.73, "formation_energy_eV_per_atom": -0.025, "structure_is_from": "the Materials Project"}, {"formula": "RuPt", "space_group": "P4/nmm", "share_of_atoms": 0.175, "formation_energy_eV_per_atom": -0.037, "structure_is_from": "Alexandria"}, {"formula": "Ru3Rh5Pt4", "space_group": "Pmm2", "share_of_atoms": 0.095, "formation_energy_eV_per_atom": -0.043, "structure_is_from": "our own calculations"}], "energy_above_that_mixture_meV_per_atom": 32}, "run_times": {"relaxation_and_ground_state": ["The learned potential PET-MAD, first guess at the structure, which DFT may not use (9 atoms): 15 s on 4 vCPUs (AMD EPYC).", "r²SCAN single point, 2 runs (9 atoms): 23 s (375 k-points, light settings) and 31 s (81 k-points, spin-polarised) on 4 vCPUs (Intel Xeon).", "r²SCAN single point, 19 runs (spin-polarised): from 9 s (9 atoms, 375 k-points, light settings) to 69 s (18 atoms, 200 k-points, light settings) on 16 vCPUs, summing to 11 min.", "r²SCAN relaxation, 3 runs (spin-polarised): from 43 s (9 atoms, 648 k-points, 4 steps) to 1.9 min (18 atoms, 324 k-points, 5 steps) on 16 vCPUs (Intel Xeon), summing to 3.6 min.", "r²SCAN single point with band energies (18 atoms, 324 k-points, bands at 214 k-points, spin-polarised): 2.0 min on 16 vCPUs (Intel Xeon).", "r²SCAN single point with density of states (18 atoms, 90 k-points, 720-point k-mesh for the density of states, spin-polarised): 98 s on 16 vCPUs (Intel Xeon).", "r²SCAN+SOC single point with density of states (18 atoms, 90 k-points, 720-point k-mesh for the density of states): 7.5 min on 16 vCPUs (Intel Xeon).", "Together these used 6.9 vCPU-hours."]}}